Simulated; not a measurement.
{"material": "NbS3", "space_group": "P2_1/m (11)", "method": "Plane-wave PAW DFT in our DFT code, on a perfect, fully ordered crystal, which may really be disordered, or stable only at another pressure or temperature. The main method, r²SCAN, relaxed it at 0 K within its space group, and searched its primitive cell for a lower electronic or magnetic state. Its Fermi surface is in r²SCAN, PBEsol, LAK (the meta-GGA of Lebeda, Aschebrock and Kümmel), HSE06 and r²SCAN with spin–orbit coupling, all from that structure and any moments, with no further search. Spin–orbit coupling is left out unless it's named. The interpolated bands were cut into sheets at a row of energies, for a thermal mean at 295 K, and Chambers's formula was summed over the electrons' semiclassical orbits on them, without magnetic breakdown. Except in any section on phonons, the scattering isn't calculated. Every state is assumed to have either the same mean free path λ or the same relaxation time, whose size then cancels from the weak-field Hall coefficient. The Hall tensors for assumed scattering in r²SCAN, PBEsol, LAK, HSE06 and r²SCAN with spin–orbit coupling, at 295 and 0 K, and any bands' parts of them, come instead from further runs, in which our own code summed the weak-field limit of Chambers's formula over the sheets' triangles, with no orbits. Those sheets were cut at the usual accuracy.", "definitions": "The Hall tensor R is that of E = (R B) × J, and is negative for electrons. Its mean is a third of its trace. The Hall density is 1/|eR|, from that mean, and counts the carriers only for a single round pocket. ρλ is the resistivity times an equal path, and its mean is that of the mean conductivity. The Hall mobility is the size of the mean R over the mean resistivity, so in an anisotropic metal it mixes directions. It's left out where the anisotropy is extreme, or puts it above the mobility for every choice of axes. The ballistic conductance is per area of the named plane. x lies along a, y in the plane of a and b, and z at right angles to both.", "tests": "Our tests, as shares of a Hall tensor's largest component (or of 0.5e-10 m³/C, if that is more), for assumed scattering: in the main method, finer meshes and sheets moved about 4,000 metals' tensors at 0 K by a median 0.3%, about one in 100 by over 10%, and the worst by 56%. Our own sum over the triangles stands in for the orbits where the usual sheets failed, where ρλ differs over tenfold between directions, or where the tensors at 0 and 295 K lie very far apart. In PBEsol, VASP with BoltzTraP2 repeated 131 cells of up to 8 atoms within a median 2.5% for equal paths and 5% for equal times, though a tenth were over about 20% off, and the worst 73%. The finer settings moved the mean transverse magnetoresistance at 100 T nm by a median 0.3% of itself and up to 20%, where it's over 0.001%. HSE06's k-mesh is twice as coarse as the others', and neither it nor the phonons' meshes were tested.", "lab_check": "Our Hall coefficients missed their lab check, which was fixed beforehand for equal paths. In 15 nonmagnetic compounds at room temperature, two of them silicides and none an aluminide, the main method's differed from the measured ones by a median 59%, with one sign wrong, and 5 of 14 elements' signs were wrong too. For equal times the compounds' differed by 57%, with no sign wrong. With the phonons' own scattering they differed by 39%, with no sign wrong, in the 14 that gave a value. Most of the measurements are of films or were read off figures, and three doubtful ones were left out. Other studies of three of our worst misses, which we looked for only afterwards, differ from those used by up to tenfold and lie nearer to ours, so these figures may overstate our errors up to twofold.", "series": ["The Nb–S system: Hall coefficients"], "doubts": ["Dispersion may matter to its structure, and was left out, so any weakly bound layers or chains may lie too far apart.", "Some of these results are doubtful; see the notes after them."], "with_the_phonons'_scattering": "Its phonons weren't calculated, so its stability is unchecked too.", "Hall_coefficient_at_295_K_for_assumed_scattering_1e-10_m3_C": {"r²SCAN": {"equal_mean_free_paths": {"xx": 0.579, "xz": -0.01, "yy": -80.2, "zx": -0.001, "zz": 0.054, "mean": -26.5}, "equal_relaxation_times": {"xx": -6.35, "xz": 6.07, "yy": -91.2, "zx": 0.467, "zz": 2.11, "mean": -31.8}}, "PBEsol": {"equal_mean_free_paths": {"xx": 0.696, "xz": 0.003, "yy": -79.9, "zx": 0.005, "zz": 0.084, "mean": -26.4}, "equal_relaxation_times": {"xx": -7.32, "xz": 7.02, "yy": -94.0, "zx": 0.596, "zz": 2.1, "mean": -33.1}}, "LAK": {"equal_mean_free_paths": {"xx": 0.293, "xz": -0.002, "yy": -48.4, "zx": -0.003, "zz": 0.027, "mean": -16.0}, "equal_relaxation_times": {"xx": -6.71, "xz": 3.51, "yy": -56.1, "zx": 0.317, "zz": 1.84, "mean": -20.3}}, "HSE06": {"equal_mean_free_paths": {"xx": 0.767, "xz": -0.014, "yy": -118.0, "zx": 0.001, "zz": 0.043, "mean": -39.1}, "equal_relaxation_times": {"xx": -6.08, "xz": 3.82, "yy": -128.0, "zx": 0.154, "zz": 2.19, "mean": -44.0}}, "r²SCAN with spin–orbit coupling": {"equal_mean_free_paths": {"xx": 0.527, "xz": -0.005, "yy": -73.9, "zx": -0.001, "zz": 0.049, "mean": -24.4}, "equal_relaxation_times": {"xx": -6.3, "xz": 5.63, "yy": -84.7, "zx": 0.438, "zz": 2.17, "mean": -29.6}}}, "its_mean_for_equal_paths": {"sign": "All 5 methods with a value have it negative, though they share that assumption.", "range_across_methods_1e-10_m3_C": 23.1, "as_percent_of_their_mean_size": 87.0}, "from_that_mean": {"r²SCAN": {"sign": "as of electrons", "Hall_density_1e22_per_cm3": 0.235, "Hall_density_per_atom": 0.0463}, "PBEsol": {"sign": "as of electrons", "Hall_density_1e22_per_cm3": 0.237, "Hall_density_per_atom": 0.0465}, "LAK": {"sign": "as of electrons", "Hall_density_1e22_per_cm3": 0.389, "Hall_density_per_atom": 0.0765}, "HSE06": {"sign": "as of electrons", "Hall_density_1e22_per_cm3": 0.16, "Hall_density_per_atom": 0.0314}, "r²SCAN with spin–orbit coupling": {"sign": "as of electrons", "Hall_density_1e22_per_cm3": 0.255, "Hall_density_per_atom": 0.0502}}, "by_band_in_r²SCAN_for_equal_paths": {"about": "The bands near the Fermi level, upwards in energy, but for those with next to no part. Two that a screw axis sticks together on a face of the zone count as one.", "bands": [{"percent_of_the_conductivity": 50.0, "part_of_the_mean_Hall_coefficient_1e-10_m3_C": -9.6}, {"percent_of_the_conductivity": 50.0, "part_of_the_mean_Hall_coefficient_1e-10_m3_C": -16.9}, {"percent_of_the_conductivity": 0.0, "part_of_the_mean_Hall_coefficient_1e-10_m3_C": -0.005}]}, "magnetoresistance": {"about": "The rise of the resistivity in a field, in % and to no finer than 0.001, for equal paths. It depends only on the field times the path. A mean is over fields and currents along x, y and z. These values have no lab check.", "transverse_mean": {"r²SCAN": {"100 T nm": 2.5, "1000 T nm": 150.0}, "PBEsol": {"100 T nm": 2.7, "1000 T nm": 150.0}, "LAK": {"100 T nm": 2.2, "1000 T nm": 140.0}, "HSE06": {"100 T nm": 2.8, "1000 T nm": 150.0}, "r²SCAN with spin–orbit coupling": {"100 T nm": 2.3, "1000 T nm": 150.0}}, "longitudinal_mean": {"r²SCAN": {"100 T nm": 1.3, "1000 T nm": 37.0}, "PBEsol": {"100 T nm": 1.6, "1000 T nm": 40.0}, "LAK": {"100 T nm": 1.2, "1000 T nm": 36.0}, "HSE06": {"100 T nm": 1.2, "1000 T nm": 31.0}, "r²SCAN with spin–orbit coupling": {"100 T nm": 1.2, "1000 T nm": 36.0}}, "in_r²SCAN_at_100_T_nm": {"field along x": {"current along x": 0.4, "current along y": 0.0, "current along z": 5.3}, "field along y": {"current along x": 0.039, "current along y": 0.0, "current along z": 0.15}, "field along z": {"current along x": 9.3, "current along y": 0.002, "current along z": 3.4}}}, "Fermi_surface": {"r²SCAN": {"rho_lambda_1e-16_ohm_m2": {"xx": 968.0, "xz": 19.9, "yy": 22.9, "zx": 19.9, "zz": 11400.0, "mean": 66.9}, "mean_speed_1e5_m_s": 4.83, "ballistic_conductance_1e15_S_m2": {"(001)": 0.00836, "(100)": 0.0265, "(010)": 0.221, "(110)": 0.208, "(101)": 0.0198, "(011)": 0.215, "(111)": 0.199}}, "PBEsol": {"rho_lambda_1e-16_ohm_m2": {"xx": 768.0, "xz": -44.1, "yy": 23.0, "zx": -44.1, "zz": 7120.0, "mean": 66.7}, "mean_speed_1e5_m_s": 4.57, "ballistic_conductance_1e15_S_m2": {"(001)": 0.0107, "(100)": 0.0302, "(010)": 0.221, "(110)": 0.208, "(101)": 0.0226, "(011)": 0.215, "(111)": 0.199}}, "LAK": {"rho_lambda_1e-16_ohm_m2": {"xx": 1150.0, "xz": 125.0, "yy": 22.8, "zx": 125.0, "zz": 14200.0, "mean": 67.1}, "mean_speed_1e5_m_s": 4.82, "ballistic_conductance_1e15_S_m2": {"(001)": 0.00737, "(100)": 0.0241, "(010)": 0.221, "(110)": 0.208, "(101)": 0.0181, "(011)": 0.215, "(111)": 0.199}}, "HSE06": {"rho_lambda_1e-16_ohm_m2": {"xx": 1090.0, "xz": -36.0, "yy": 22.8, "zx": -36.0, "zz": 21200.0, "mean": 67.0}, "mean_speed_1e5_m_s": 5.96, "ballistic_conductance_1e15_S_m2": {"(001)": 0.00611, "(100)": 0.024, "(010)": 0.221, "(110)": 0.208, "(101)": 0.0179, "(011)": 0.215, "(111)": 0.199}}, "r²SCAN with spin–orbit coupling": {"rho_lambda_1e-16_ohm_m2": {"xx": 987.0, "xz": 32.0, "yy": 22.9, "zx": 32.0, "zz": 11700.0, "mean": 66.9}, "mean_speed_1e5_m_s": 4.83, "ballistic_conductance_1e15_S_m2": {"(001)": 0.00828, "(100)": 0.0263, "(010)": 0.221, "(110)": 0.208, "(101)": 0.0196, "(011)": 0.215, "(111)": 0.199}}}, "at_0_K": {"Hall_coefficient_1e-10_m3_C": {"r²SCAN": {"equal_mean_free_paths": {"xx": 0.593, "xz": -0.015, "yy": -82.0, "zx": -0.001, "zz": 0.055, "mean": -27.1}, "equal_relaxation_times": {"xx": -5.91, "xz": 6.49, "yy": -92.5, "zx": 0.495, "zz": 2.36, "mean": -32.0}}, "PBEsol": {"equal_mean_free_paths": {"xx": 0.825, "xz": -0.009, "yy": -89.3, "zx": 0.004, "zz": 0.095, "mean": -29.5}, "equal_relaxation_times": {"xx": -6.29, "xz": 9.41, "yy": -103.0, "zx": 0.833, "zz": 2.96, "mean": -35.3}}, "LAK": {"equal_mean_free_paths": {"xx": 0.296, "xz": 0.004, "yy": -49.6, "zx": -0.003, "zz": 0.027, "mean": -16.4}, "equal_relaxation_times": {"xx": -6.38, "xz": 3.59, "yy": -56.5, "zx": 0.319, "zz": 1.97, "mean": -20.3}}, "HSE06": {"equal_mean_free_paths": {"xx": 0.783, "xz": -0.018, "yy": -120.0, "zx": 0.001, "zz": 0.043, "mean": -39.7}, "equal_relaxation_times": {"xx": -5.82, "xz": 3.72, "yy": -129.0, "zx": 0.148, "zz": 2.45, "mean": -44.2}}, "r²SCAN with spin–orbit coupling": {"equal_mean_free_paths": {"xx": 0.551, "xz": -0.004, "yy": -76.9, "zx": -0.002, "zz": 0.05, "mean": -25.4}, "equal_relaxation_times": {"xx": -5.84, "xz": 6.05, "yy": -87.0, "zx": 0.466, "zz": 2.44, "mean": -30.1}}}, "largest_change_of_a_component_with_finer_meshes_and_sheets_in_r²SCAN": {"equal_mean_free_paths": {"1e-10_m3_C": 0.013, "percent_of_the_largest_component": 0.0}, "equal_relaxation_times": {"1e-10_m3_C": 0.11, "percent_of_the_largest_component": 0.1}}}, "copper_calculated_likewise": {"Hall_coefficient_at_295_K_1e-10_m3_C": {"with_the_phonons'_scattering": {"r²SCAN": -0.399, "PBEsol": -0.389, "RPBE": -0.477}, "equal_mean_free_paths": {"r²SCAN": -0.357, "PBEsol": -0.358, "LAK": -0.35, "HSE06": -0.375}, "equal_relaxation_times": {"r²SCAN": -0.452, "PBEsol": -0.453, "LAK": -0.444, "HSE06": -0.472}}, "transverse_magnetoresistance_at_100_T_nm_percent": {"r²SCAN": 0.027, "PBEsol": 0.027, "LAK": 0.027, "HSE06": 0.028}}, "structure_in_r²SCAN": {"conventional_cell": {"lengths_A": [9.8168, 3.3684, 15.059], "angles_deg": [90.0, 108.65, 90.0]}, "primitive_vectors_A": [[9.8168, 0.0, 0.0], [0.0, 3.3684, 0.0], [-4.815, 0.0, 14.2684]], "fractional_sites": [["Nb", 0.0219, 0.25, 0.3831], ["Nb", 0.9781, 0.75, 0.6169], ["Nb", 0.3432, 0.25, 0.0403], ["Nb", 0.6568, 0.75, 0.9597], ["Nb", 0.3903, 0.25, 0.7053], ["Nb", 0.6097, 0.75, 0.2947], ["S", 0.1254, 0.25, 0.5647], ["S", 0.8746, 0.75, 0.4353], ["S", 0.4121, 0.25, 0.2209], ["S", 0.5879, 0.75, 0.7791], ["S", 0.4594, 0.25, 0.9066], ["S", 0.5406, 0.75, 0.0934], ["S", 0.5895, 0.25, 0.4096], ["S", 0.4105, 0.75, 0.5904], ["S", 0.7729, 0.25, 0.2537], ["S", 0.2271, 0.75, 0.7463], ["S", 0.7779, 0.25, 0.599], ["S", 0.2221, 0.75, 0.401], ["S", 0.8226, 0.25, 0.0673], ["S", 0.1774, 0.75, 0.9327], ["S", 0.8312, 0.25, 0.9326], ["S", 0.1688, 0.75, 0.0674], ["S", 0.935, 0.25, 0.7299], ["S", 0.065, 0.75, 0.2701]]}, "notes_on_the_results": {"doubts": ["In HSE06 the program warned of a possible lower state, with a gap or unpaired spins, though true metals can get that warning too. None was searched for.", "For a field along at least one axis, the Hall coefficient's sign depends on the scattering.", "In r²SCAN its ρλ differs 500-fold between directions, so a polycrystal's Hall coefficient can lie far from this mean.", "In r²SCAN, PBEsol, LAK, HSE06 and r²SCAN with spin–orbit coupling it conducts so poorly in some direction that the Hall components with the current or the Hall voltage along it, and so their mean, may be numerically unsure."]}, "run_times": ["r²SCAN relaxation of the crystal, with a search for lower electronic states, in our DFT code (24 atoms): 541 s on 32 vCPUs (AMD EPYC 9755).", "r²SCAN Fermi sheets at 295 K, with their orbits in a magnetic field, in our DFT code (24 atoms): 140 s on 16 vCPUs (Intel Xeon).", "r²SCAN Fermi sheets at 0 K, with their orbits in a magnetic field, in our DFT code, 2 runs (24 atoms): 100 to 276 s each on 16 vCPUs (Intel Xeon).", "PBEsol Fermi sheets at 295 K, with their orbits in a magnetic field, in our DFT code (24 atoms): 75 s on 16 vCPUs (AMD EPYC).", "PBEsol Fermi sheets at 0 K, with their orbits in a magnetic field, in our DFT code (24 atoms): 49 s on 16 vCPUs (AMD EPYC).", "LAK Fermi sheets at 295 K, with their orbits in a magnetic field, in our DFT code (24 atoms): 92 s on 16 vCPUs (AMD EPYC).", "LAK Fermi sheets at 0 K, with their orbits in a magnetic field, in our DFT code (24 atoms): 102 s on 16 vCPUs (AMD EPYC 9755).", "HSE06 Fermi sheets at 295 K, with their orbits in a magnetic field, in our DFT code (24 atoms): 398 s on 16 vCPUs (Intel Xeon).", "HSE06 Fermi sheets at 0 K, with their orbits in a magnetic field, in our DFT code (24 atoms): 533 s on 16 vCPUs (Intel Xeon).", "r²SCAN with spin–orbit coupling Fermi sheets at 295 K, with their orbits in a magnetic field, in our DFT code (24 atoms): 464 s on 16 vCPUs (Intel Xeon).", "r²SCAN with spin–orbit coupling Fermi sheets at 0 K, with their orbits in a magnetic field, in our DFT code (24 atoms): 192 s on 16 vCPUs (AMD EPYC).", "r²SCAN Fermi sheets at 295 K, for the sum over their triangles, in our DFT code (24 atoms): 158 s on 16 vCPUs (AMD EPYC).", "PBEsol Fermi sheets at 295 K, for the sum over their triangles, in our DFT code (24 atoms): 155 s on 16 vCPUs (AMD EPYC).", "LAK Fermi sheets at 295 K, for the sum over their triangles, in our DFT code (24 atoms): 205 s on 16 vCPUs (AMD EPYC).", "HSE06 Fermi sheets at 295 K, for the sum over their triangles, in our DFT code (24 atoms): 463 s on 16 vCPUs (AMD EPYC).", "r²SCAN with spin–orbit coupling Fermi sheets at 295 K, for the sum over their triangles, in our DFT code, in which at least one calculation stopped for want of memory (24 atoms): 495 s on 16 vCPUs (AMD EPYC).", "r²SCAN with spin–orbit coupling Fermi sheets at 295 K, for the sum over their triangles, in our DFT code (24 atoms): 660 s on 32 vCPUs (Intel Xeon).", "r²SCAN Fermi sheets at 0 K, for the sum over their triangles, in our DFT code (24 atoms): 294 s on 16 vCPUs (Intel Xeon)."]}